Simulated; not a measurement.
{"formula": "CrTi2Te6", "space_group": "C2/m", "property": "relaxed structure and formation energy", "method": {"name": "r²SCAN+rVV10", "program": "dft", "known_error": "On layered crystals in our tests, it missed measured formation enthalpies by 0.08 eV per atom and volumes by 1.9% on average. Its competing phases and elements may have used any of our builds. Put on one zero, their energies agreed within 0.13 meV per atom in nine of ten, but about one magnetic run in fifty ended in another state."}, "notes": ["A learned potential took the relaxation's first steps, and DFT finished it. No distortion of lower symmetry was looked for, except any that an order of spins or orbitals brings, so the crystal may be unstable against one.", "The values with spin–orbit coupling rest on a further run, with no atom moved and the spins started along c. All the others leave it out.", "The hull is built from a list of measured and predicted phases of these elements, in the same method. Most of those were relaxed by a learned potential and then loosely by DFT, which in a few left the potential's cell as it was.", "In our tests the cohesive energies of 22 transition metals missed by 0.4 eV per atom on average, and a compound carries its elements' errors in proportion.", "The states at the Fermi level are averaged over about 0.1 eV.", "A label such as Te1 counts that element's sites, in the structure's order.", "The formation energy is relative to antiferromagnetic bcc Cr, ω-Ti (lower in r²SCAN+rVV10 than its usual form) and trigonal Te.", "Our list of phases has no other structure of this formula, so none was compared.", "r²SCAN+rVV10 can give a metal moments that are too large, or that the real one lacks, and can choose the wrong order."], "caution": "Some of these results are doubtful; see the notes after them.", "values": {"formation_energy_eV_per_atom": -0.679, "energy_above_hull_meV_per_atom": 3, "cohesive_energy_eV_per_atom": 3.86, "band_gap_eV": 0.0, "states_at_fermi_level_per_eV_per_atom": 0.25, "unenhanced_sommerfeld_coefficient_mJ_per_K2_per_mol_of_atoms": 0.59, "density_g_per_cm3": 6.24, "volume_Å3_per_atom": 27.03, "magnetic_order": "antiferromagnetic", "kind_of_order_is_decided_in_this_method": false, "net_moment_μB_per_formula_unit": 0.0, "formation_energy_with_spin_orbit_eV_per_atom": -0.678, "band_gap_with_spin_orbit_eV": 0.0, "states_at_fermi_level_with_spin_orbit_per_eV_per_atom": 0.24, "dimensions_of_bonding": 2, "is_polar": false, "nearest_neighbours_Å": {"Ti–Te": 2.72, "Cr–Te": 2.73}, "neighbours": {"Cr": "6 Te at 2.73 Å [CrTe₆ octahedron, angles 86 to 94°]", "Ti": "6 Te (1 at 2.72, 4 at 2.76 and 1 at 2.79 Å) [TiTe₆ octahedron, angles 86 to 94°]", "Te1": "1 Cr at 2.73 Å and 2 Ti at 2.76 Å", "Te2": "3 Ti (2 at 2.76 and 1 at 2.79 Å)", "Te3": "1 Ti at 2.72 Å and 2 Cr at 2.73 Å"}, "shortest_distances_of_other_pairs_Å": {"Cr–Ti": 3.73, "Cr–Cr": 3.81, "Ti–Ti": 3.81}, "lowest_mixture_of_other_formulas": [{"formula": "TiTe2", "space_group": "P-3m1", "share_of_atoms": 0.667, "formation_energy_eV_per_atom": -0.83, "structure_is_from": "the Materials Project"}, {"formula": "Cr5Te8", "space_group": "C2/m", "share_of_atoms": 0.289, "formation_energy_eV_per_atom": -0.442, "structure_is_from": "the Materials Project"}, {"formula": "Te", "share_of_atoms": 0.044}], "energy_above_that_mixture_meV_per_atom": 3}, "structure": {"cell": {"a": 14.576, "b": 3.809, "c": 9.264, "beta": 108.92}, "sites": [["Cr", "2a", 0, 0, 0], ["Ti", "4i", 0.3352, 0, 0.6718], ["Te", "4i", 0.0239, 0, 0.3049], ["Te", "4i", 0.3074, 0, 0.3595], ["Te", "4i", 0.362, 0, 0.9763]], "relaxed_in": "r²SCAN+rVV10", "before_relaxation": {"source": "a calculated one from the Alexandria database", "space_group": "C2/m", "cell": {"a": 15.088, "b": 3.786, "c": 9.451, "beta": 112.09}, "sites": [["Cr", "2a", 0, 0, 0], ["Ti", "4i", 0.3362, 0, 0.6738], ["Te", "4i", 0.025, 0, 0.302], ["Te", "4i", 0.3056, 0, 0.3619], ["Te", "4i", 0.3651, 0, 0.9764]]}}, "notes_on_the_results": {"notes": ["Through its 6 Te, Cr shares edges with 2 Cr and 4 Ti. Through its 6 Te, Ti shares edges with 2 Cr and 4 Ti.", "The strongest bonds, judged by their lengths, form layers, and the shortest contact between those is Te–Te at 3.86 Å.", "The magnetic order is undecided, since the lowest states are too close to rank with confidence.", "Its electrons could fill whole bands, but these overlap the next by at least 1.31 eV."]}, "run_times": {"relaxation_and_ground_state": ["The learned potential PET-OMat, first guess at the structure, which DFT may not use (9 atoms): 11 s on 4 vCPUs (Intel Xeon).", "r²SCAN+rVV10 single point, 2 runs (9 atoms): 12 s (144 k-points, light settings) and 16 s (36 k-points, spin-polarised) on 4 vCPUs (AMD EPYC).", "r²SCAN+rVV10 single point, 11 runs (spin-polarised, light settings): from 8 s (9 atoms, 144 k-points) to 40 s (36 atoms, 40 k-points) on 16 vCPUs (AMD EPYC), summing to 3.2 min.", "r²SCAN+rVV10 relaxation, 5 runs (spin-polarised): from 30 s (9 atoms, 144 k-points, 7 steps) to 2.7 min (36 atoms, 160 k-points, 5 steps) on 16 vCPUs (AMD EPYC), summing to 6.7 min.", "r²SCAN+rVV10 single point with band energies (18 atoms, 320 k-points, bands at 147 k-points, spin-polarised): 1.9 min on 16 vCPUs (AMD EPYC).", "r²SCAN+rVV10 single point with density of states (18 atoms, 48 k-points, 384-point k-mesh for the density of states, spin-polarised): 54 s on 16 vCPUs (AMD EPYC).", "r²SCAN+rVV10+SOC single point with density of states (18 atoms, 48 k-points, 384-point k-mesh for the density of states): 2.2 min on 16 vCPUs (AMD EPYC).", "Together these used 4.0 vCPU-hours."]}}